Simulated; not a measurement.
{"material": "SrSnO₃/KNb₀.₂₅Sb₀.₇₅O₃ on SrSnO₃(001)", "family": "junctions of perovskite oxides", "design": {"substrate": "SrSnO3", "face": "001", "first": "SrSnO3", "second": "KNb0.25Sb0.75O3"}, "junction": "SrSnO₃/KNb₀.₂₅Sb₀.₇₅O₃ on SrSnO₃(001)", "structure": "perovskite", "substrate": "SrSnO₃", "face": "(001)", "method": {"program": "dft", "version": "0.2.0 for most permittivities and relaxations of superlattices", "settings": "PAW at 520 eV. Each layer is relaxed in r²SCAN as a strained bulk crystal. Its band edges are those of a dielectric-dependent hybrid, which is PBE0 with its share of exact exchange set once to the inverse of the layer's electronic permittivity in r²SCAN. r²SCAN adds the shifts from a finer k-mesh and from spin–orbit coupling. The potentials at the atoms of an r²SCAN superlattice line up the two layers, whose middles are held while the interfaces relax, and the barriers are the mean of its two interfaces'."}, "check_against_measurements": {"summary": "The barrier for holes was compared with five measured junctions (Schafranek et al., 2011; Treske et al., 2015; Baniecki et al., 2017; Kim et al., 2019; Hoffmann et al., 2026), which are too few for a verdict. Two of the five are photoemission values that their authors think 0.3 and 0.4 eV too small, and two more junctions were left out since laboratories disagree. Its mean error was 0.58 eV in a value, more than the measured values' mean size of 0.34 eV, and 0.43 eV in a change between two junctions, which beats predicting no change (0.73 eV) only through one of the five. Two barriers calculated as 1.1 eV were measured as 0.16 and 0.30 eV, and one calculated as −0.54 eV as 0.15 eV. HSE06, which hadn't been chosen beforehand, did better on the same five, with 0.37 eV in a value and 0.16 eV in a change. The barrier for electrons did worse than predicting no change, with a mean error of 1.2 eV on six junctions, whose values were derived from valence offsets and gaps, or from tunnelling fits that their authors call underestimates (Kim et al., 2017 and 2019; Cho et al., 2021). Alloys and the gaps are unchecked.", "properties": {"barrier for holes": {"bar": "missed, with too few cases, an error in a change of 0.43 eV, against a bar of 0.35 and 0.73 for predicting no change, and an error in a value of 0.58 eV, against a bar of 0.17", "least_change_taken_as_resolved": "0.75 eV"}}, "failed": {"barrier for electrons": "an error in a change of 0.83 eV, against a bar of 0.13 and 0.27 for predicting no change"}}, "warnings": "An alloy is one small ordered cell, the interfaces are undoped, and the atoms don't vibrate. Whether a layer could be grown, or would relax its strain, separate or take another structure, is untested. Each bulk layer keeps a centre of inversion, so a ferroelectric is calculated unpolarised. The superlattice's free planes can polarise. In five junctions with a titanate, barring their moves in the plane changed the r²SCAN line-up by up to 0.05 eV. Relaxed in the DFT code's r²SCAN, eleven alloys' lattice constants lay from 0.1% below to 0.8% above the interpolated ones, so an alloy's strains can be out by that much. Two B cations in equal amounts are in rock-salt order, whose gap may be far from a random alloy's. The layers share an AO plane at one interface and a BO₂ plane at the other, and the barriers are the mean of the two. Those planes leave no charge even where the cations' valences differ, so any electron gas is left out.", "definitions": "The barrier for electrons is the second layer's conduction edge less the first's, and that for holes is the first's valence edge less the second's. Of the four methods, the last is the result, and the only one that the check against measurements speaks of. The substrate only sets the lattice in the plane. Strain is positive under tension, against a lattice that in an alloy is interpolated linearly between calculated ones.", "barriers_from_the_first_layer_into_the_second_eV": {"r²SCAN": {"electrons": -1.325, "holes": -0.052}, "HSE06": {"electrons": -1.316, "holes": -0.017}, "dielectric-dependent hybrid": {"electrons": -1.385, "holes": -0.214}, "that hybrid with spin–orbit coupling": {"electrons": -1.382, "holes": -0.215}}, "calculated_alignment": "straddling (type I)", "layers": [{"material": "SrSnO₃", "is_an_ordered_model_of_an_alloy": false, "strains_along_the_cell_vectors_in_the_plane_percent": [0.0, 0.0], "principal_strains_in_the_plane_percent": [0.0, 0.0], "strain_along_the_growth_percent": -0.06, "mean_bonds_A": {"Sn–O": 2.06}, "mean_B_O_B_angles_degrees": {"in the plane": 158.3, "across the plane": 158.1}, "electronic_permittivity_r2scan": 3.98, "share_of_exact_exchange": 0.251, "orbitals_of_the_edges_r2scan": {"valence": {"O 2p": 0.992, "Sr 4p": 0.006}, "conduction": {"O 2s": 0.236, "O 2p": 0.208, "Sn 5s": 0.456, "Sr 4s": 0.007, "Sr 5s": 0.092}}, "gap_eV": {"r²SCAN": 2.631, "HSE06": 3.542, "dielectric-dependent hybrid": 4.276, "that hybrid with spin–orbit coupling": 4.281}, "structure_before_relaxing_A": {"symbols": ["O", "O", "O", "O", "O", "O", "O", "O", "O", "O", "O", "O", "Sn", "Sn", "Sn", "Sn", "Sr", "Sr", "Sr", "Sr"], "cell": [[5.723, 0.0, 0.0], [0.0, 5.723, 0.0], [0.0, 0.0, 8.094]], "positions": [[1.287675, 1.573825, -0.202339], [4.149175, 1.287675, 0.202339], [1.573825, 4.435325, -0.202339], [4.435325, 4.149175, 0.202339], [0.286166, 0.0, 2.0235], [2.575334, 2.8615, 2.0235], [1.287675, 1.573825, 4.249339], [4.149175, 1.287675, 3.844661], [1.573825, 4.435325, 4.249339], [4.435325, 4.149175, 3.844661], [-0.286166, 0.0, 6.0705], [3.147666, 2.8615, 6.0705], [0.0, 0.0, 0.0], [2.8615, 2.8615, 0.0], [0.0, 0.0, 4.047], [2.8615, 2.8615, 4.047], [2.8615, 0.0, 2.0235], [0.0, 2.8615, 2.0235], [2.8615, 0.0, 6.0705], [0.0, 2.8615, 6.0705]]}, "structure_after_relaxing_A": {"symbols": ["O", "O", "O", "O", "O", "O", "O", "O", "O", "O", "O", "O", "Sn", "Sn", "Sn", "Sn", "Sr", "Sr", "Sr", "Sr"], "cell": [[5.723, 0.0, 0.0], [0.0, 5.723, 0.0], [0.0, 0.0, 8.089537]], "positions": [[1.243903, 1.615774, 7.803698], [4.105403, 1.245726, 0.285839], [1.617597, 4.477274, 7.803698], [4.479097, 4.107226, 0.285839], [0.38416, 0.076092, 2.022384], [2.47734, 2.937592, 2.022384], [1.243903, 1.615774, 4.330608], [4.105403, 1.245726, 3.758929], [1.617597, 4.477274, 4.330608], [4.479097, 4.107226, 3.758929], [5.33884, -0.076092, 6.067153], [3.24566, 2.785408, 6.067153], [0.0, 0.0, -0.0], [2.8615, 2.8615, -0.0], [-0.0, 0.0, 4.044769], [2.8615, 2.8615, 4.044769], [2.892675, -0.151391, 2.022384], [-0.031175, 2.710109, 2.022384], [2.830325, 0.151391, 6.067153], [0.031175, 3.012891, 6.067153]]}}, {"material": "KNb₀.₂₅Sb₀.₇₅O₃", "is_an_ordered_model_of_an_alloy": true, "strains_along_the_cell_vectors_in_the_plane_percent": [1.87, 1.87], "principal_strains_in_the_plane_percent": [1.87, 1.87], "strain_along_the_growth_percent": -0.75, "mean_bonds_A": {"Nb–O": 2.007, "Sb–O": 2.006}, "mean_B_O_B_angles_degrees": {"in the plane": 180.0, "across the plane": 180.0}, "electronic_permittivity_r2scan": 4.51, "share_of_exact_exchange": 0.222, "orbitals_of_the_edges_r2scan": {"valence": {"O 2p": 1.0}, "conduction": {"O 2s": 0.179, "O 2p": 0.285, "Nb 5s": 0.025, "Nb 4d": 0.008, "Sb 5s": 0.482, "K 4s": 0.013}}, "gap_eV": {"r²SCAN": 1.253, "HSE06": 2.21, "dielectric-dependent hybrid": 2.677, "that hybrid with spin–orbit coupling": 2.685}, "structure_before_relaxing_A": {"symbols": ["O", "O", "O", "O", "O", "O", "O", "O", "O", "O", "O", "O", "Nb", "Sb", "Sb", "Sb", "K", "K", "K", "K"], "cell": [[5.723, 0.0, 0.0], [0.0, 5.723, 0.0], [0.0, 0.0, 7.857216]], "positions": [[1.287675, 1.573825, -0.196432], [4.149175, 1.287675, 0.196432], [1.573825, 4.435325, -0.196432], [4.435325, 4.149175, 0.196432], [0.286148, 0.0, 1.964304], [2.575352, 2.8615, 1.964304], [1.287675, 1.573825, 4.12504], [4.149175, 1.287675, 3.732176], [1.573825, 4.435325, 4.12504], [4.435325, 4.149175, 3.732176], [-0.286148, 0.0, 5.892912], [3.147648, 2.8615, 5.892912], [0.0, 0.0, 0.0], [2.8615, 2.8615, 0.0], [0.0, 0.0, 3.928608], [2.8615, 2.8615, 3.928608], [2.8615, 0.0, 1.964304], [0.0, 2.8615, 1.964304], [2.8615, 0.0, 5.892912], [0.0, 2.8615, 5.892912]]}, "structure_after_relaxing_A": {"symbols": ["O", "O", "O", "O", "O", "O", "O", "O", "O", "O", "O", "O", "Nb", "Sb", "Sb", "Sb", "K", "K", "K", "K"], "cell": [[5.723, 0.0, 0.0], [0.0, 5.723, 0.0], [-2e-05, -1e-06, 7.885657]], "positions": [[1.430253, 1.430256, 7.885417], [4.292732, 1.430263, 8.3e-05], [1.430248, 4.292736, 7.885574], [4.292726, 4.292743, 0.000241], [0.000246, 8.2e-05, 1.975356], [2.861091, 2.861363, 1.975502], [1.431584, 1.431495, 3.943196], [4.291472, 1.431629, 3.942675], [1.431508, 4.29137, 3.942982], [4.291396, 4.291505, 3.942462], [5.722734, -8.3e-05, 5.910301], [2.861889, 2.861636, 5.910156], [-0.0, 0.0, -0.0], [2.8615, 2.8615, -0.0], [-1e-05, -0.0, 3.942829], [2.86149, 2.8615, 3.942829], [2.861471, 7e-06, 1.979227], [-3.4e-05, 2.861451, 1.979206], [2.861508, -8e-06, 5.90643], [1.3e-05, 2.861548, 5.906451]]}}], "superlattice": {"thicknesses_A": {"KNb₀.₂₅Sb₀.₇₅O₃": 21.7, "SrSnO₃": 26.3}, "atoms_held": [1, 3, 6, 8, 11, 14, 17, 20, 23, 26, 29, 31, 34, 36, 39, 42, 45, 48, 51, 53, 56, 59, 63, 66, 70, 73, 76, 79, 82, 85, 89, 92, 95, 98, 102, 105, 108, 111, 115, 118], "structure_before_relaxing_A": {"symbols": ["O", "O", "O", "O", "O", "O", "O", "O", "O", "O", "O", "O", "O", "O", "O", "O", "O", "O", "O", "O", "O", "O", "O", "O", "O", "O", "O", "O", "O", "O", "O", "O", "O", "Nb", "Nb", "Nb", "Sb", "Sb", "Sb", "Sb", "Sb", "Sb", "Sb", "Sb", "K", "K", "K", "K", "K", "K", "K", "K", "K", "K", "K", "O", "O", "O", "O", "O", "O", "O", "O", "O", "O", "O", "O", "O", "O", "O", "O", "O", "O", "O", "O", "O", "O", "O", "O", "O", "O", "O", "O", "O", "O", "O", "O", "O", "O", "O", "O", "O", "O", "O", "Sn", "Sn", "Sn", "Sn", "Sn", "Sn", "Sn", "Sn", "Sn", "Sn", "Sn", "Sn", "Sn", "Sr", "Sr", "Sr", "Sr", "Sr", "Sr", "Sr", "Sr", "Sr", "Sr", "Sr", "Sr", "Sr"], "cell": [[5.723, 0.0, 0.0], [0.0, 5.723, 0.0], [-5.5e-05, -3e-06, 47.976552]], "positions": [[1.430218, 1.430254, 47.976312], [1.430253, 1.430256, 7.885417], [1.430233, 1.430255, 15.771074], [4.292712, 1.430262, 7.88574], [4.292692, 1.430261, 15.771397], [1.430213, 4.292734, 47.976469], [1.430248, 4.292736, 7.885574], [1.430228, 4.292735, 15.771231], [4.292706, 4.292742, 7.885898], [4.292686, 4.292741, 15.771555], [0.000246, 8.2e-05, 1.975356], [0.000226, 8.1e-05, 9.861013], [0.000206, 8e-05, 17.74667], [2.861091, 2.861363, 1.975502], [2.861071, 2.861362, 9.861159], [2.861051, 2.861361, 17.746816], [1.431584, 1.431495, 3.943196], [1.431564, 1.431494, 11.828853], [1.431544, 1.431493, 19.71451], [4.291472, 1.431629, 3.942675], [4.291452, 1.431628, 11.828332], [4.291432, 1.431627, 19.713989], [1.431508, 4.29137, 3.942982], [1.431488, 4.291369, 11.828639], [1.431468, 4.291368, 19.714296], [4.291396, 4.291505, 3.942462], [4.291376, 4.291504, 11.828119], [4.291356, 4.291503, 19.713776], [5.722734, 5.722917, 5.910301], [5.722714, 5.722916, 13.795958], [2.861889, 2.861636, 5.910156], [2.861869, 2.861635, 13.795813], [2.861849, 2.861634, 21.68147], [0.0, -0.0, -0.0], [5.72298, 5.722999, 7.885657], [5.72296, 5.722998, 15.771314], [2.86148, 2.861499, 7.885657], [2.86146, 2.861498, 15.771314], [5.72299, -0.0, 3.942829], [5.72297, -1e-06, 11.828486], [5.72295, 5.722998, 19.714143], [2.86149, 2.8615, 3.942829], [2.86147, 2.861499, 11.828486], [2.86145, 2.861498, 19.714143], [2.861471, 7e-06, 1.979227], [2.861451, 6e-06, 9.864884], [2.861431, 5e-06, 17.750541], [5.722966, 2.861451, 1.979206], [5.722946, 2.86145, 9.864863], [5.722926, 2.861449, 17.75052], [2.861508, 5.722992, 5.90643], [2.861488, 5.722991, 13.792087], [1.3e-05, 2.861548, 5.906451], [-7e-06, 2.861547, 13.792108], [5.722973, 2.861546, 21.677765], [1.243848, 1.615771, 23.422102], [1.243848, 1.615771, 31.511639], [1.243848, 1.615771, 39.601176], [4.105348, 1.245723, 23.99378], [4.105348, 1.245723, 32.083317], [4.105348, 1.245723, 40.172854], [4.105403, 1.245726, 0.285839], [1.617542, 4.477271, 23.422102], [1.617542, 4.477271, 31.511639], [1.617542, 4.477271, 39.601176], [4.479042, 4.107223, 23.99378], [4.479042, 4.107223, 32.083317], [4.479042, 4.107223, 40.172854], [4.479097, 4.107226, 0.285839], [0.384105, 0.076089, 25.730325], [0.384105, 0.076089, 33.819862], [0.384105, 0.076089, 41.909399], [2.477285, 2.937589, 25.730325], [2.477285, 2.937589, 33.819862], [2.477285, 2.937589, 41.909399], [1.243848, 1.615771, 28.038549], [1.243848, 1.615771, 36.128086], [1.243848, 1.615771, 44.217623], [4.105348, 1.245723, 27.46687], [4.105348, 1.245723, 35.556407], [4.105348, 1.245723, 43.645944], [1.617542, 4.477271, 28.038549], [1.617542, 4.477271, 36.128086], [1.617542, 4.477271, 44.217623], [4.479042, 4.107223, 27.46687], [4.479042, 4.107223, 35.556407], [4.479042, 4.107223, 43.645944], [5.338785, 5.646905, 21.685557], [5.338785, 5.646905, 29.775094], [5.338785, 5.646905, 37.864631], [5.338785, 5.646905, 45.954168], [3.245605, 2.785405, 29.775094], [3.245605, 2.785405, 37.864631], [3.245605, 2.785405, 45.954168], [5.722945, 5.722997, 23.707941], [5.722945, 5.722997, 31.797478], [5.722945, -3e-06, 39.887015], [2.861445, 2.861497, 23.707941], [2.861445, 2.861497, 31.797478], [2.861445, 2.861497, 39.887015], [2.8615, 2.8615, -0.0], [5.722945, 5.722997, 27.75271], [5.722945, 5.722997, 35.842247], [5.722945, -3e-06, 43.931784], [2.861445, 2.861497, 27.75271], [2.861445, 2.861497, 35.842247], [2.861445, 2.861497, 43.931784], [2.89262, 5.571606, 25.730325], [2.89262, 5.571606, 33.819862], [2.89262, 5.571606, 41.909399], [5.69177, 2.710106, 25.730325], [5.69177, 2.710106, 33.819862], [5.69177, 2.710106, 41.909399], [2.83027, 0.151388, 21.685557], [2.83027, 0.151388, 29.775094], [2.83027, 0.151388, 37.864631], [2.83027, 0.151388, 45.954168], [0.03112, 3.012888, 29.775094], [0.03112, 3.012888, 37.864631], [0.03112, 3.012888, 45.954168]]}, "structure_after_relaxing_A": {"symbols": ["O", "O", "O", "O", "O", "O", "O", "O", "O", "O", "O", "O", "O", "O", "O", "O", "O", "O", "O", "O", "O", "O", "O", "O", "O", "O", "O", "O", "O", "O", "O", "O", "O", "Nb", "Nb", "Nb", "Sb", "Sb", "Sb", "Sb", "Sb", "Sb", "Sb", "Sb", "K", "K", "K", "K", "K", "K", "K", "K", "K", "K", "K", "O", "O", "O", "O", "O", "O", "O", "O", "O", "O", "O", "O", "O", "O", "O", "O", "O", "O", "O", "O", "O", "O", "O", "O", "O", "O", "O", "O", "O", "O", "O", "O", "O", "O", "O", "O", "O", "O", "O", "Sn", "Sn", "Sn", "Sn", "Sn", "Sn", "Sn", "Sn", "Sn", "Sn", "Sn", "Sn", "Sn", "Sr", "Sr", "Sr", "Sr", "Sr", "Sr", "Sr", "Sr", "Sr", "Sr", "Sr", "Sr", "Sr"], "cell": [[5.723, 0.0, 0.0], [0.0, 5.723, 0.0], [-5.5e-05, -3e-06, 47.976552]], "positions": [[1.404789, 1.409845, 47.75136], [1.430253, 1.430256, 7.885417], [1.42522, 1.432072, 15.753141], [4.292712, 1.430262, 7.88574], [4.289059, 1.432948, 15.791055], [1.408202, 4.334279, 47.740845], [1.430248, 4.292736, 7.885574], [1.425506, 4.293405, 15.750826], [4.292706, 4.292742, 7.885898], [4.288965, 4.292523, 15.789072], [0.07465, 0.002546, 1.96695], [0.000226, 8.1e-05, 9.861013], [0.058891, -0.002661, 17.74328], [2.781437, 2.867825, 2.010534], [2.861071, 2.861362, 9.861159], [2.767235, 2.867347, 17.742164], [1.424423, 1.431564, 3.981549], [1.431564, 1.431494, 11.828853], [1.46526, 1.396617, 19.826225], [4.294488, 1.429204, 3.91883], [4.291452, 1.431628, 11.828332], [4.27001, 1.412532, 19.620388], [1.426916, 4.301631, 3.983539], [1.431488, 4.291369, 11.828639], [1.469358, 4.334961, 19.833838], [4.296584, 4.299591, 3.921058], [4.291376, 4.291504, 11.828119], [4.264022, 4.321186, 19.633029], [5.707756, 5.725605, 5.922277], [5.722714, 5.722916, 13.795958], [2.883083, 2.862836, 5.911126], [2.861869, 2.861635, 13.795813], [3.033139, 2.827851, 21.626508], [-0.034682, 0.019979, -0.005441], [5.72298, 5.722999, 7.885657], [5.733087, 5.723292, 15.765726], [2.86148, 2.861499, 7.885657], [2.860173, 2.862654, 15.765222], [5.727653, 0.004191, 3.949376], [5.72297, 5.722999, 11.828486], [5.710048, 5.726902, 19.709483], [2.854167, 2.865897, 3.945018], [2.86147, 2.861499, 11.828486], [2.877395, 2.869755, 19.703108], [2.857058, 0.008019, 1.991811], [2.861451, 6e-06, 9.864884], [2.853943, 0.003584, 17.725276], [5.717603, 2.872715, 1.99357], [5.722946, 2.86145, 9.864863], [5.721803, 2.863426, 17.745117], [2.86516, 5.725133, 5.908059], [2.861488, 5.722991, 13.792087], [-0.003571, 2.863451, 5.908183], [-7e-06, 2.861547, 13.792108], [5.736534, 2.884402, 21.724807], [1.341656, 1.524464, 23.549857], [1.243848, 1.615771, 31.511639], [1.241234, 1.617537, 39.611644], [4.150963, 1.255897, 23.893994], [4.105348, 1.245723, 32.083317], [4.103658, 1.242065, 40.175094], [4.335343, 1.418404, 0.002746], [1.657561, 4.483463, 23.514808], [1.617542, 4.477271, 31.511639], [1.620642, 4.478305, 39.609143], [4.441427, 4.14905, 23.953666], [4.479042, 4.107223, 32.083317], [4.481124, 4.103435, 40.174238], [4.321873, 4.336048, -0.009324], [0.342372, 0.049894, 25.743783], [0.384105, 0.076089, 33.819862], [0.365272, 0.063885, 41.902914], [2.525229, 2.923017, 25.740526], [2.477285, 2.937589, 33.819862], [2.499745, 2.932328, 41.907916], [1.241259, 1.620756, 28.025964], [1.243848, 1.615771, 36.128086], [1.20361, 1.641938, 44.170079], [4.09901, 1.232355, 27.480843], [4.105348, 1.245723, 35.556407], [4.078247, 1.202839, 43.704518], [1.629411, 4.482345, 28.034292], [1.617542, 4.477271, 36.128086], [1.6503, 4.503597, 44.181249], [4.502304, 4.085437, 27.489556], [4.479042, 4.107223, 35.556407], [4.507908, 4.070125, 43.715612], [5.497163, 5.717934, 21.63201], [5.342928, 5.647934, 29.780903], [5.338785, 5.646905, 37.864631], [5.486438, 5.703531, 45.967626], [3.244451, 2.78198, 29.781354], [3.245605, 2.785405, 37.864631], [3.144625, 2.806817, 45.944475], [5.760221, 5.698652, 23.717306], [5.722945, 5.722997, 31.797478], [5.720028, 5.72106, 39.880647], [2.859603, 2.850368, 23.716456], [2.861445, 2.861497, 31.797478], [2.864857, 2.859854, 39.882137], [2.857966, 2.88029, -0.003679], [5.721374, 5.719989, 27.759443], [5.722945, 5.722997, 35.842247], [5.736474, 5.709881, 43.919757], [2.871809, 2.862724, 27.758335], [2.861445, 2.861497, 35.842247], [2.847568, 2.846925, 43.92788], [2.884371, 5.599997, 25.701061], [2.89262, 5.571606, 33.819862], [2.888076, 5.567557, 41.911035], [5.710512, 2.720099, 25.711447], [5.69177, 2.710106, 33.819862], [5.696508, 2.707358, 41.913272], [2.872124, 0.062025, 21.730459], [2.832004, 0.152432, 29.768484], [2.83027, 0.151388, 37.864631], [2.8642, 0.071738, 45.985227], [0.033151, 3.011732, 29.765699], [0.03112, 3.012888, 37.864631], [-0.008308, 2.929801, 45.985918]]}}, "run_times": ["r²SCAN relaxation of a strained layer in the DFT code, 4 runs (20 atoms): 24 to 58 s each on 16 vCPUs (AMD EPYC, Intel Xeon).", "r²SCAN bands and permittivity of a strained layer in the DFT code, 2 runs (20 atoms): 63 to 183 s each on 16 vCPUs (AMD EPYC, Intel Xeon).", "r²SCAN, HSE06, dielectric-dependent hybrid and spin–orbit levels of a strained layer in the DFT code, 2 runs (20 atoms): 184 to 245 s each on 16 vCPUs (Intel Xeon).", "r²SCAN relaxation of the superlattice (120 atoms): 761 s on 16 vCPUs (Intel Xeon)."]}